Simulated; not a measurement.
{"formula": "V3WMo4", "space_group": "P4/mmm", "property": "Bader charges", "method": {"name": "r²SCAN, with Bader's analysis of the density", "program": "our DFT code", "known_error": "In our tests on over 100 crystals, our DFT code's and VASP's mean charges of an element differed by 0.01 e in the median, and by about 0.3 e at most, in perchlorates, where our DFT code's match a calculation with all the electrons."}, "notes": ["Sites are numbered by element in the order of the structure's list, and are given only where an element's atoms differ by 0.05 e or more.", "A Bader charge is not an oxidation state: in a salt it's usually smaller, and in an alloy it also counts how the atoms share the space.", "Our own script averages the atoms' charges, and gives any maximum of the density on a bond between two like atoms of a non-metal or metalloid to those atoms.", "Electrons between the atoms, as in an electride, count as an atom's unless the density has a maximum there.", "The values leave out spin–orbit coupling."], "structure": {"cell": {"a": 4.367, "c": 6.163}, "sites": [["V", "1a", 0, 0, 0], ["V", "1b", 0, 0, 0.5], ["V", "1c", 0.5, 0.5, 0], ["W", "1d", 0.5, 0.5, 0.5], ["Mo", "4i", 0, 0.5, 0.2471]], "relaxed_in": "r²SCAN", "starting_structure": "a calculated one from the Alexandria database"}, "values": {"mean_charges_e": {"V": 0.7, "W": -0.34, "Mo": -0.44}, "charges_of_unlike_sites_e": {"V1": 0.65, "V2": 0.76, "V3": 0.69}, "mean_basin_volumes_Å3": {"V": 10.7, "W": 17.1, "Mo": 17.1}}, "ground_state": {"method": "r²SCAN", "program": "our DFT code", "energy_above_hull_meV_per_atom": 4, "magnetic_order": "none"}, "run_times": {"this_property": ["Our DFT code, r²SCAN single point with Bader charges (8 atoms, 720 k-points): 29 s on 4 vCPUs (AMD EPYC)."]}}